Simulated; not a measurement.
{"formula": "Sc2GeO5", "space_group": "C2/c", "property": "surface energy and band edges", "of": {"face": "(0 0 1)", "termination": "half a plane of O, with GeO at 1.56 Å, Sc at 1.90 Å, half a plane of O at 2.10 Å and O at 2.27 Å beneath it as cut"}, "method": {"name": "r²SCAN on a slab, with HSE06 for the band edges that are marked so", "program": "dft", "known_error": "In our tests on ten faces, ionisation energies were on average 0.4 eV off in HSE06 and 0.8 in r²SCAN, and up to 1.1 and 1.7 too low (MgO), and seven faces' affinities 0.3 and 0.4 eV off on average, and up to 0.9 and 1.2; the surface energy is untested."}, "notes": ["The band edges are the crystal's own, and leave out the face's states in the gap.", "The cut isn't flat, but goes round some atoms.", "The cut breaks 17.5 Sc–O (2.09 to 2.25 Å) bonds per nm², for the two new faces together.", "The slab is bare and stoichiometric. A learned potential (PET-OMat) chose its cut and starting positions, from which r²SCAN relaxed it, with its middle held. A reconstruction may have been missed.", "The remaining notes are on the crystal's structure and ground state.", "A crystal with this formula and space group has been made, but this one began from another, predicted structure, and needn't have the same arrangement of atoms.", "The gap in r²SCAN is typically 20 to 30% too narrow, by our tests."], "caution": "Some of these results are doubtful; see the notes after them.", "values": {"surface_energy_J_per_m2": 1.14, "ionisation_energy_eV": 8.13, "electron_affinity_eV": 3.09, "ionisation_energy_hse06_eV": 8.85, "electron_affinity_hse06_eV": 2.74, "gap_at_face_eV": 4.46, "filled_surface_states_above_valence_top_eV": 0.46, "empty_surface_states_below_conduction_bottom_eV": 0.12, "tensile_surface_stress_averaged_over_directions_N_per_m": 0.4, "outer_atoms_move_out_from_slab_middle_A": {"O": -0.74}}, "structure": {"cell": {"a": 13.959, "b": 6.533, "c": 10.139, "beta": 120.41}, "sites": [["Sc", "8f", 0.0476, 0.2521, -0.0041], ["Sc", "8f", 0.1384, 0.3808, 0.3477], ["Ge", "8f", 0.1824, 0.1022, 0.8117], ["O", "8f", 0.0108, 0.4025, 0.3894], ["O", "8f", 0.0748, 0.0344, 0.6302], ["O", "8f", 0.131, 0.3058, 0.8701], ["O", "8f", 0.1981, 0.3346, 0.1933], ["O", "8f", 0.2028, 0.0902, 0.4412]], "relaxed_in": "r²SCAN", "starting_structure": "a calculated one from the Alexandria database", "slab": {"atoms": 96, "thickness_A": 26.2, "surface_cell": {"a": 6.53, "b": 7.71, "gamma": 115.1}}}, "ground_state": {"method": "r²SCAN", "program": "dft", "energy_above_hull_meV_per_atom": 44, "magnetic_order": "none"}, "notes_on_the_results": {"notes": ["Relaxing moves O atoms by up to 1.4 Å, so the values are of a face that has rearranged, and may no longer end as it was cut.", "The surface stress isn't converged with thickness: a thinner slab gives 0.0 N/m.", "Another cut of this face gives 1.26 J/m².", "The remaining notes are on the crystal's structure and ground state.", "The crystal lies 44 meV per atom above another structure of this formula, one from the Materials Project in space group C2/c too but with its atoms arranged differently."]}, "run_times": {"this_property": ["The learned potential PET-OMat, first guess at the structure, which DFT may not use (32 atoms): 13 s on 4 vCPUs (AMD EPYC).", "The learned potential PET-OMat, screening and relaxations of candidate slabs, 4 runs: from 4.0 min (at most 128 atoms, 1 face) to 24 min (at most 128 atoms, 13 faces) on 16 vCPUs, summing to 38 min.", "r²SCAN relaxation in a fixed cell, 8 runs (cell with vacuum): from 31 s (64 atoms, 9 k-points, 6 steps) to 87 s (160 atoms, 6 k-points, 5 steps) on 16 vCPUs, summing to 6.8 min.", "r²SCAN single point, 14 runs: from 10 s (32 atoms, 45 k-points) to 86 s (160 atoms, 8 k-points, cell with vacuum) on 16 vCPUs, summing to 6.6 min.", "r²SCAN single point, 2 runs (32 atoms): 26 s (40 k-points) and 26 s (36 k-points) on 4 vCPUs (Intel Xeon).", "r²SCAN single point with band energies, 4 runs (cell with vacuum): from 76 s (96 atoms, 12 k-points, bands at 20 k-points) to 2.9 min (160 atoms, 8 k-points, bands at 14 k-points) on 16 vCPUs (AMD EPYC), summing to 7.0 min.", "r²SCAN single point with band energies, 2 runs (32 atoms, bands at 1 k-point): 15 s (16 k-points) and 18 s (24 k-points) on 4 vCPUs.", "HSE06 single point with band energies (32 atoms, 16 k-points, bands at 3 k-points): 31 s on 16 vCPUs (AMD EPYC).", "HSE06 single point, 4 runs (cell with vacuum): from 45 s (64 atoms, 4 k-points) to 78 s (96 atoms, 2 k-points) on 16 vCPUs (AMD EPYC), summing to 4.0 min.", "Together these used 17 vCPU-hours.", "These runs were for 4 cuts of its faces together."]}}